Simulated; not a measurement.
{"series": "Core levels after a step on bare Mo(110): WCl₅ loses one Cl after another, the first as it arrives from the gas", "what_changes": "the number of ligands already lost", "about": "These values are gathered from the members' own records, and the series may have further members that aren't given here. A pair of members is compared in the methods that have both. The methods disagree on it if two put it in opposite orders, each by more than any stated margin, and it's otherwise too close to tell if one is within that margin. Signs are counted likewise. A percentage is null where the mean size is within the margin. Agreement between methods doesn't show that they're right.", "quantities": [{"quantity": "W 4f7/2 binding energy from the Fermi level, in eV", "methods_and_checks": ["Plane-wave PAW DFT in VASP 6.6.1, as the difference of total energies with and without a core hole, corrected on a surface for the hole's periodic images. Each functional takes the same structure, which r²SCAN+rVV10 in our DFT code relaxed, mostly from a learned potential's proposal. Each element's binding energies are tied to one measured line, so the functionals' agreement on their size shows little, and it's their changes between members that test them. The runs have a frozen core, and on our test molecules r²SCAN's 2p shifts of Al, Si, P and S were on average 6 to 7% larger than all-electron PySCF's, by up to 0.6 eV, and some metals' were off by as large a share or more. A small shift whose initial- and final-state parts nearly cancel can be off by a larger one. A member with unlike atoms of an element gives the sort that its note names. Unless the quantity names an element, that atom can be of another element from one member to the next, as the one that binds comes first. Outside metals each face has its own zero, its vacuum level, so a change of binding energy between faces includes that of their potentials, and spectra wouldn't show it as it stands. Members can differ in their site and coverage, and their own records have the known errors."], "members": [{"member": "0", "note": "4f7/2 of W in Cl4W, bonded to 4 Cl, and to 3 Mo of the surface; its sort is unchecked against measurements", "r²SCAN": 31.54, "RPBE": 31.57, "PBEsol": 31.58}, {"member": "1", "note": "4f7/2 of W in Cl3W, bonded to 3 Cl, and to 3 Mo of the surface; its own record has a doubt; its sort is unchecked against measurements", "r²SCAN": 31.19, "RPBE": 31.22, "PBEsol": 31.24}], "agreement": {"margin": 0.1, "all methods": {"on_each_member's_sign": {"agree": 2, "disagree": 0}, "on_each_pair's_order": {"agree": 1, "disagree": 0}}, "RPBE against r²SCAN": {"on_each_member's_sign": {"agree": 2, "disagree": 0}, "on_each_pair's_order": {"agree": 1, "disagree": 0}, "mean_difference": 0.03, "mean_absolute_difference_as_percent_of_the_mean_size": 0.1, "mean_absolute_difference_in_changes_between_members_as_percent_of_their_mean_size": 0.0}, "PBEsol against r²SCAN": {"on_each_member's_sign": {"agree": 2, "disagree": 0}, "on_each_pair's_order": {"agree": 1, "disagree": 0}, "mean_difference": 0.045, "mean_absolute_difference_as_percent_of_the_mean_size": 0.1, "mean_absolute_difference_in_changes_between_members_as_percent_of_their_mean_size": 2.9}}}, {"quantity": "Cl 2p3/2 binding energy from the Fermi level, in eV", "methods_and_checks": ["Plane-wave PAW DFT in VASP 6.6.1, as the difference of total energies with and without a core hole, corrected on a surface for the hole's periodic images. Each functional takes the same structure, which r²SCAN+rVV10 in our DFT code relaxed, mostly from a learned potential's proposal. Each element's binding energies are tied to one measured line, so the functionals' agreement on their size shows little, and it's their changes between members that test them. The runs have a frozen core, and on our test molecules r²SCAN's 2p shifts of Al, Si, P and S were on average 6 to 7% larger than all-electron PySCF's, by up to 0.6 eV, and some metals' were off by as large a share or more. A small shift whose initial- and final-state parts nearly cancel can be off by a larger one. A member with unlike atoms of an element gives the sort that its note names. Unless the quantity names an element, that atom can be of another element from one member to the next, as the one that binds comes first. Outside metals each face has its own zero, its vacuum level, so a change of binding energy between faces includes that of their potentials, and spectra wouldn't show it as it stands. Members can differ in their site and coverage, and their own records have the known errors."], "members": [{"member": "0", "note": "2p3/2 of Cl, bonded to 3 Mo of the surface; its sort is unchecked against measurements", "r²SCAN": 199.3, "RPBE": 199.33, "PBEsol": 199.37}, {"member": "1", "note": "2p3/2 of Cl, bonded to 3 Mo of the surface; its own record has a doubt; its sort is unchecked against measurements", "r²SCAN": 199.28, "RPBE": 199.32, "PBEsol": 199.36}], "agreement": {"margin": 0.1, "all methods": {"on_each_member's_sign": {"agree": 2, "disagree": 0}, "on_each_pair's_order": {"agree": 0, "disagree": 0, "too_close_to_tell": 1}}, "RPBE against r²SCAN": {"on_each_member's_sign": {"agree": 2, "disagree": 0}, "on_each_pair's_order": {"agree": 0, "disagree": 0, "too_close_to_tell": 1}, "mean_difference": 0.035, "mean_absolute_difference_as_percent_of_the_mean_size": 0.0, "mean_absolute_difference_in_changes_between_members_as_percent_of_their_mean_size": null}, "PBEsol against r²SCAN": {"on_each_member's_sign": {"agree": 2, "disagree": 0}, "on_each_pair's_order": {"agree": 0, "disagree": 0, "too_close_to_tell": 1}, "mean_difference": 0.075, "mean_absolute_difference_as_percent_of_the_mean_size": 0.0, "mean_absolute_difference_in_changes_between_members_as_percent_of_their_mean_size": null}}}, {"quantity": "shift from the substrate's own line, of a surface atom that the species has changed, in eV", "methods_and_checks": ["Plane-wave PAW DFT in VASP 6.6.1, as the difference of total energies with and without a core hole, corrected on a surface for the hole's periodic images. Each functional takes the same structure, which r²SCAN+rVV10 in our DFT code relaxed, mostly from a learned potential's proposal. Each element's binding energies are tied to one measured line, so the functionals' agreement on their size shows little, and it's their changes between members that test them. The runs have a frozen core, and on our test molecules r²SCAN's 2p shifts of Al, Si, P and S were on average 6 to 7% larger than all-electron PySCF's, by up to 0.6 eV, and some metals' were off by as large a share or more. A small shift whose initial- and final-state parts nearly cancel can be off by a larger one. A member with unlike atoms of an element gives the sort that its note names. Unless the quantity names an element, that atom can be of another element from one member to the next, as the one that binds comes first. Outside metals each face has its own zero, its vacuum level, so a change of binding energy between faces includes that of their potentials, and spectra wouldn't show it as it stands. Members can differ in their site and coverage, and their own records have the known errors."], "members": [{"member": "0", "note": "3d5/2 of surface Mo bonded to 10 Mo, and to W and Cl of the species; the mean of 2 at -0.23 and 1 at -0.03 in r²SCAN; its sort is unchecked against measurements", "r²SCAN": -0.16, "RPBE": -0.17, "PBEsol": -0.17}, {"member": "1", "note": "3d5/2 of surface Mo bonded to 10 Mo, and to W and Cl of the species; its own record has a doubt; its sort is unchecked against measurements", "r²SCAN": -0.25, "RPBE": -0.26, "PBEsol": -0.26}], "agreement": {"margin": 0.1, "all methods": {"on_each_member's_sign": {"agree": 2, "disagree": 0}, "on_each_pair's_order": {"agree": 0, "disagree": 0, "too_close_to_tell": 1}}, "RPBE against r²SCAN": {"on_each_member's_sign": {"agree": 2, "disagree": 0}, "on_each_pair's_order": {"agree": 0, "disagree": 0, "too_close_to_tell": 1}, "mean_difference": -0.01, "mean_absolute_difference_as_percent_of_the_mean_size": 4.9, "mean_absolute_difference_in_changes_between_members_as_percent_of_their_mean_size": null}, "PBEsol against r²SCAN": {"on_each_member's_sign": {"agree": 2, "disagree": 0}, "on_each_pair's_order": {"agree": 0, "disagree": 0, "too_close_to_tell": 1}, "mean_difference": -0.01, "mean_absolute_difference_as_percent_of_the_mean_size": 4.9, "mean_absolute_difference_in_changes_between_members_as_percent_of_their_mean_size": null}}}]}